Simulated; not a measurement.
{"formula": "NbAg2Zn3", "space_group": "P4/mmm", "property": "optical response and colour of a metal", "method": {"name": "r²SCAN", "program": "dft", "known_error": "In our tests on 21 metals, its reflectance near 633 nm missed the measured one by 4 percentage points in the median, but by 19 to 28 in copper, TiN and AuAl₂, and in an earlier test by 38 in VN."}, "notes": ["The spectrum is that of independent particles, without local fields or spin–orbit coupling. The free electrons' damping isn't calculated, but taken as 0.1 eV. The transitions between bands are smeared by 0.1 eV, and their lifetimes, which would smooth peaks and dips, are left out.", "A reflectance is a flat surface's at normal incidence, and the colour is that of its mirror reflection in daylight. They and ε are means over polarisations. The film is free-standing and has that mean ε, and the sunlight is AM1.5G. The sphere is far smaller than the wavelength, and a value for a range is a mean over photon energy. The dip is the lowest clear local minimum from 390 to 750 nm, and its place is only rough.", "r²SCAN puts the filled d bands of Ag too high, so any transitions from them begin too low, in a true metal by some tenths of an eV.", "The lowest plasmon is taken as the first energy at which ε₁ rises through zero with an ε₂ under 2, or under 5 if that zero is sharp. The strongest peak of energy loss can lie far higher. Over 8 eV ε₁ often grazes zero, so the plasmon can be many eV wide, and another zero could have counted. Its energy hasn't been tested against measurement."], "structure": {"cell": {"a": 2.841, "c": 11.664}, "sites": [["Nb", "1a", 0, 0, 0], ["Ag", "2g", 0, 0, 0.3359], ["Zn", "1d", 0.5, 0.5, 0.5], ["Zn", "2h", 0.5, 0.5, 0.1706]], "relaxed_in": "r²SCAN", "starting_structure": "a calculated one from the Alexandria database"}, "values": {"unscreened_plasma_energy_of_free_electrons_eV": 6.22, "least_unscreened_plasma_energy_over_polarisations_eV": 5.26, "polarisation_of_plasmon_and_onset": "across c", "lowest_plasmon_eV": 12.33, "interband_onset_eV": null, "reflectance_percent": {"450 nm": 48, "550 nm": 54, "633 nm": 57, "650 nm": 58}, "permittivity_at_633_nm": {"ε1": -4.7, "ε2": 16}, "dip_in_reflectance": {"wavelength_nm": 470, "reflectance_percent": 47}, "interband_ε2": {"0.5 eV": 53, "0.75 eV": 47, "1 eV": 33, "1.25 eV": 25, "1.5 eV": 19, "2 eV": 16, "3 eV": 16, "5 eV": 7.1}, "plasmonic_quality_−ε1/ε2_at_633_nm": 0.29, "colour_CIELAB": {"L*": 78, "a*": 2, "b*": 6, "C*": 6}, "sunlight_absorbed_by_an_opaque_piece_percent": 35, "daylight_through_a_10_nm_film_percent": 28, "width_of_hyperbolic_range_eV": 0.0, "absorption_of_a_small_sphere_in_water_um2_per_um3": {"400 to 700 nm": 17, "700 to 1350 nm": 4.8}, "mean_interband_ε2_from_800_to_2500_nm": 35}, "ground_state": {"method": "r²SCAN", "program": "dft", "energy_above_hull_meV_per_atom": 71, "magnetic_order": "none"}, "notes_on_the_results": {"notes": ["The free electrons' plasma energy is 6.22 eV (6.6 across c and 5.3 along c). The plasmon is given for light polarised across c, where the crystal conducts best. That polarisation's ε₁ first rises through zero at 2.43 eV, but with an ε₂ of 11 that is too damped to count as a plasmon. The lowest zero that is sharp, or has little loss, is the plasmon at 12.33 eV.", "Up to 8 eV, the mean ε₂ of the transitions between bands has a local peak of 19 at 3.2 eV. For light polarised across c, the ε₂ of the transitions between bands is already over 1 at 0.3 eV, the lowest energy that is looked at, so no onset is given. A clear window, in which it stays under 1 just above the plasmon, is looked for only where the plasmon lies under 5 eV.", "The absorption of a small sphere of it in water has no strong, clear peak between 0.5 and 5 eV, but rises to 75 μm² per μm³ by 5 eV. The sphere's plasmon needs ε₁ near −3.5 and a small ε₂.", "From 2.43 eV to 3.19 eV, ε₁ is negative for one polarisation and positive for another. But to count as hyperbolic it has to be larger in size than ε₂ in both, and no such range is 0.05 eV wide. Within that stretch it comes nearest at 2.68 eV, where ε is 3.3 + 13i across c and −3.6 + 14i along c."]}, "run_times": {"this_property": ["r²SCAN single point with independent-particle optics (6 atoms, 676 k-points, 338-point k-mesh for the optics, 79 bands, k·p interpolation between the k-points): 66 s on 4 vCPUs (AMD EPYC)."]}}